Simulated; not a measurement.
{"conductor": "TiSi (FeB type)", "space_group": "Pnma (62)", "shape": "a free-standing wire along [100]", "atoms_in_the_bare_cut's_repeat": "Ti6Si6", "nominal_diameter_nm_at_r²SCAN's_lattice": 0.59, "series": ["The wires of TiSi (FeB type) along [100]"], "about": "The ballistic conductance counts the channels that are open along the current, with the atoms at rest. It's the most that this perfect periodic structure could pass, with ideal contacts, and isn't a resistivity: a real line conducts far less once it's longer than a mean free path, and roughness can scatter its surface's states most.", "method": "Plane-wave PAW DFT in VASP, in r²SCAN, PBEsol and RPBE, at 450 eV, with the datasets Si and Ti_pv, about 11 Å of vacuum and no dipole correction. The structure is r²SCAN's, and in PBEsol and RPBE it's scaled evenly to that method's own bulk volume, without being relaxed again. The self-consistent run, which gives the work function, has a Gaussian smearing of 0.06 eV, and k-points that span 60 Å or more. In its fixed potential we took the bands and their slopes at 40 k-points in r²SCAN, on a mesh that is 4 times as fine near the Fermi level. Our own script then continued each level linearly across its cell of that mesh, found the chemical potential at 300 K, and averaged the number of open channels over the electrons' energies. The bulk's values are calculated likewise, along the same direction. The nominal diameter and cross-section are those of a cylinder that holds the conductor's atoms at the bulk's mean volume for an atom. The excess energy is at 0 K, over as much of the bulk crystal as its atoms make. 1 fΩ m² is 10⁻¹⁵ Ω m², and one quantum is 77.5 µS.", "structure_found_by": "Of the round cuts of about this diameter through the crystal, we took the one that breaks the fewest bonds for its girth and keeps near the formula, by a count of bonds and not by DFT. It keeps r²SCAN's bulk lattice along its axis, in the shortest repeat. PBEsol relaxed all its atoms, both as cut and from a shaken start with no symmetry. The shaken one ended no lower, to within 5 meV, so r²SCAN then relaxed the other. Longer repeats and other packings weren't searched, so it needn't be the lowest form, and a real wire might reconstruct or break up. r²SCAN's relaxation has 0.1 eV of smearing, and k-points that span 80 Å or more. With those it also tried a start with parallel moments and one with mixed signs. The cell is 0.138 eV lower with moments, so it was relaxed again with them, and the other methods start from those. Each method's final run also started from larger moments, whose state is taken, with no further relaxation, if it's over 3 meV lower. r²SCAN was also searched again with its final run's settings, from parallel and mixed moments, and the lowest settled state is taken if it's over 3 meV lower, in that method alone and with no further relaxation. Another magnetic order may be lower still.", "tests": "Our sums gave free electrons' exact conductance within 1% in one, two and three dimensions, but they can miscount at a node or a small gap, usually upwards, unless the mesh there is very fine. Several metals' bulk conductances are within about 1% of those that a second code, our DFT code, gave by another method, and CoSi's and CuAl2's within 3%. A finer mesh moved most tested bulks' by at most about 1%. In six wires, of Cu, Ru, Mo, NiAl, CoSi and NbAs, a cutoff of 600 eV, 5 Å more vacuum or denser k-points in the self-consistent run moved r²SCAN's conductance by at most 1.3%, its excess energy by 0.2% and its work function by 0.09 eV (2%). Two other settings matter more. ", "lab_check": "The conductance hasn't been checked against measurements. The work functions missed our check, on 24 clean faces of ten elements, in films of 1.5 nm or more, against Derry, Kern and Worth's recommended values (as arXiv:1902.07811 quotes them). On average r²SCAN's were 0.28 eV (5.9%) off, PBEsol's 0.20 eV (4.2%) and RPBE's 0.41 eV (8.7%), mostly too low, where our mark was 5%. Their changes between faces were 38 to 43% off, against a mark of 35%, though about 89% had the right sign.", "doubts": ["Some of these results are doubtful; see the notes after them."], "results": {"r²SCAN": {"ballistic_conductance_along": {"[100]": {"in_quanta_of_2e2_over_h": 0.0021, "per_area_of_the_cross_section_per_fOhm_m2": 0.0006, "the_bulk's_per_fOhm_m2": 0.239, "over_the_bulk's": 0.0026, "quanta_with_the_chemical_potential_shifted_by_eV": {"-0.2": 0.625, "-0.1": 0.0611, "+0.1": 0.033, "+0.2": 0.563}, "conductivity_over_the_bulk's_if_all_states_had_one_lifetime": 0.0009}}, "gap_eV": 0.34, "density_of_states_at_the_chemical_potential_per_eV_and_atom_of_the_conductor": 0.0022, "the_bulk's_density_of_states": 0.239, "work_function_eV": 3.73, "excess_energy_eV_per_atom": 1.368, "excess_energy_per_nominal_surface_J_m2": 2.18, "moments_in_the_atoms'_spheres_muB": {"least": -1.14, "most": 0.99, "sum": 1.42}}, "PBEsol": {"lengths_scaled_by": 0.9945, "ballistic_conductance_along": {"[100]": {"in_quanta_of_2e2_over_h": 0.386, "per_area_of_the_cross_section_per_fOhm_m2": 0.111, "the_bulk's_per_fOhm_m2": 0.254, "over_the_bulk's": 0.438, "quanta_with_the_chemical_potential_shifted_by_eV": {"-0.2": 0.713, "-0.1": 0.861, "+0.1": 0.481, "+0.2": 0.556}, "percent_in_the_up_spin": 67, "conductivity_over_the_bulk's_if_all_states_had_one_lifetime": 0.15}}, "gap_eV": 0.03, "density_of_states_at_the_chemical_potential_per_eV_and_atom_of_the_conductor": 0.487, "the_bulk's_density_of_states": 0.261, "work_function_eV": 3.77, "excess_energy_eV_per_atom": 1.472, "excess_energy_per_nominal_surface_J_m2": 2.38, "moments_in_the_atoms'_spheres_muB": {"least": -0.7, "most": 0.66, "sum": 1.18}}, "RPBE": {"lengths_scaled_by": 1.0103, "ballistic_conductance_along": {"[100]": {"in_quanta_of_2e2_over_h": 0.107, "per_area_of_the_cross_section_per_fOhm_m2": 0.0298, "the_bulk's_per_fOhm_m2": 0.243, "over_the_bulk's": 0.122, "quanta_with_the_chemical_potential_shifted_by_eV": {"-0.2": 0.918, "-0.1": 0.62, "+0.1": 0.447, "+0.2": 0.819}, "conductivity_over_the_bulk's_if_all_states_had_one_lifetime": 0.0485}}, "gap_eV": 0.12, "density_of_states_at_the_chemical_potential_per_eV_and_atom_of_the_conductor": 0.12, "the_bulk's_density_of_states": 0.273, "work_function_eV": 3.61, "excess_energy_eV_per_atom": 1.215, "excess_energy_per_nominal_surface_J_m2": 1.9, "moments_in_the_atoms'_spheres_muB": {"least": -0.89, "most": 0.8, "sum": 1.34}}}, "agreement_on_the_conductance_per_area": {"[100]": {"range_across_methods_as_percent_of_their_mean": 234, "it_is": "below the bulk's in every method"}}, "inside_the_wire": {"about": "In r²SCAN.", "a_bond_joins_atoms_of_the_ideal_cut_within_A": 3.08, "percent_of_the_bulk's_bonds_lost": 44, "mean_change_in_a_bond's_length_percent": 3.2, "widest_distance_across_between_nuclei_A": 5.2, "percent_of_atoms_that_lost_a_bond": 100}, "structure_in_r²SCAN": {"repeat_A": [[6.5106, 0.0, 0.0]], "currents'_directions": {"[100]": [1.0, 0.0, 0.0]}, "atoms_A": [["Ti", 1.013, 4.05, 7.65], ["Si", 3.305, 4.05, 6.284], ["Ti", 5.3, 2.491, 6.745], ["Si", 2.933, 2.175, 7.881], ["Si", -0.163, 4.05, 5.092], ["Ti", 4.482, 4.05, 8.723], ["Si", 7.234, 1.475, 7.936], ["Ti", 1.571, 2.361, 5.652], ["Ti", 5.3, 5.609, 6.745], ["Si", 2.933, 5.925, 7.881], ["Si", 7.234, 6.625, 7.937], ["Ti", 1.571, 5.739, 5.652]], "their_moments_muB": [0.41, -0.01, 0.1, 0.01, -0.06, -1.14, 0.01, 0.99, 0.1, 0.01, 0.01, 0.99]}, "notes_on_the_results": {"doubts": ["An atom moved by 1.5 Å from the ideal cut, so this has partly rebuilt itself, and may no longer have the named faces or the crystal's packing.", "It has moments in r²SCAN, unlike the bulk in these runs. r²SCAN tends to overestimate a metal's moments, so they may be too large or spurious.", "In r²SCAN, PBEsol and RPBE it has a gap, so only thermal carriers conduct, and their number is very unsure, as these functionals usually underestimate gaps. The work function is then counted from within that gap."]}, "run_times": ["r²SCAN relaxation of a bulk crystal, in VASP, 2 runs (8 atoms): 117 to 236 s each on 16 vCPUs (AMD EPYC).", "r²SCAN bands of a bulk crystal, in VASP (8 atoms): 3,842 s on 32 vCPUs (AMD EPYC).", "PBEsol relaxation of a bulk crystal, in VASP, 2 runs (8 atoms): 34 to 178 s each on 16 vCPUs (Intel Xeon).", "PBEsol bands of a bulk crystal, in VASP (8 atoms): 1,099 s on 32 vCPUs (AMD EPYC).", "RPBE relaxation of a bulk crystal, in VASP, 2 runs (8 atoms): 49 to 155 s each on 16 vCPUs (AMD EPYC, Intel Xeon).", "RPBE bands of a bulk crystal, in VASP (8 atoms): 1,544 s on 32 vCPUs (AMD EPYC).", "PBEsol relaxation of a wire, in VASP, 2 runs (12 atoms): 330 to 340 s each on 32 vCPUs (AMD EPYC, Intel Xeon).", "r²SCAN relaxation of a wire, in VASP, 2 runs (12 atoms): 388 to 460 s each on 32 vCPUs (AMD EPYC).", "r²SCAN single point of a wire, in VASP, 5 runs (12 atoms): 145 to 1,166 s each on 32 vCPUs (AMD EPYC, Intel Xeon).", "r²SCAN relaxation of a wire, in VASP, which ended unfinished (12 atoms): 968 s on 32 vCPUs (Intel Xeon).", "r²SCAN bands of a wire, in VASP (12 atoms): 885 s on 32 vCPUs (AMD EPYC).", "r²SCAN single point of a bulk crystal, in VASP (8 atoms): 383 s on 16 vCPUs (AMD EPYC).", "PBEsol bands of a wire, in VASP (12 atoms): 397 s on 32 vCPUs (AMD EPYC).", "PBEsol single point of a wire, in VASP (12 atoms): 86 s on 32 vCPUs (AMD EPYC).", "PBEsol single point of a bulk crystal, in VASP (8 atoms): 175 s on 16 vCPUs (Intel Xeon).", "RPBE bands of a wire, in VASP (12 atoms): 443 s on 32 vCPUs (AMD EPYC).", "RPBE single point of a wire, in VASP (12 atoms): 112 s on 32 vCPUs (AMD EPYC).", "RPBE single point of a bulk crystal, in VASP (8 atoms): 167 s on 16 vCPUs (Intel Xeon)."]}